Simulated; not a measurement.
{"formula": "Bi2W2O9", "space_group": "Pbcn", "property": "point defect", "of": {"defect": "Sn on Bi's site"}, "method": {"name": "HSE06 supercell at one k-point, with the atoms held where r²SCAN left them after a search in PBEsol, and corrected for its size", "program": "VASP 6.6.1, with our DFT code for the band gap and the permittivities, and pydefect 0.10.1 for the correction", "known_error": "Twenty donors' levels were 0.13 eV from measured ones on average, but the eight deeper than 0.1 eV were 0.3 off and the worst 1.2."}, "notes": ["Charges from +1 to −1 were calculated, in a supercell of 208 atoms whose images lie 10.9 Å apart. There, at one mean-value k-point, away from Γ, VASP relaxed nine defect structures with PBEsol, and then, with r²SCAN, the best at each charge that the defect held. A relaxation stops, often at its first step in the second functional, once it is predicted to gain under 4 meV more in the first or 8 meV in the second, and that gain is counted. One that runs out of steps may have up to 50 meV left. The size correction (after Kumagai and Oba) uses a static permittivity of 31 to 56 by axis. Of two sites it is on the one that is lowest at a charge of −1, by 0.00 eV in PBEsol. Its other charges were started only there, and on another site its levels may differ.", "Only the nearest neighbours are listed, so longer bonds may be left out.", "In such a compound of Bi and W, HSE06's gap may be too wide as well as too narrow, and the levels' depths err with it."], "values": {"host_band_gap_eV": 3.57, "stable_charges": [1, -1], "transition_levels": [{"charges": "+1/-1", "above_valence_band_eV": 2.36, "below_conduction_band_eV": 1.2}]}, "structure": {"cell": {"a": 23.836, "b": 5.436, "c": 5.458}, "sites": [["Bi", "8d", 0.1963, 0.2282, 0.1342], ["W", "8d", 0.0764, 0.2543, 0.6666], ["O", "4c", 0, 0.6911, 0.25], ["O", "8d", 0.0655, 0.0424, 0.4254], ["O", "8d", 0.0879, 0.4694, 0.9937], ["O", "8d", 0.1515, 0.1809, 0.7268], ["O", "8d", 0.2498, 0.012, 0.4141]], "relaxed_in": "r²SCAN", "starting_structure": "a measured one from the Crystallography Open Database"}, "ground_state": {"method": "r²SCAN", "program": "our DFT code", "energy_above_hull_meV_per_atom": 0, "magnetic_order": "none"}, "notes_on_the_results": {"notes": ["VASP then ran HSE06 on three of the defect's structures and on the perfect cell, with the atoms held. Those are the states that were stable in r²SCAN or might become so, and the hybrid hasn't tested any other charge. The valence-band top is the perfect cell's highest level, moved by r²SCAN's step from its k-point to the true top, and the gap of 3.6 eV is HSE06's by our DFT code. These values leave out spin–orbit coupling, which narrows the ground state's gap by 0.09 eV.", "As the Fermi level rises through the gap, the defect's charge goes from +1 to −1. (+1/−1) lies 2.36 eV above the valence-band top and 1.20 eV below the conduction-band bottom. It takes more than one electron at once (negative U), and there the charge 0 lies 0.20 eV higher.", "Counting from the valence-band top, the study from r²SCAN's energies, in the same gap, has (+1/−1) at 2.34 eV.", "At a charge of −1, it has 6 O at 2.23 to 2.67 Å, where Bi had 6 O at 2.18 to 2.52 Å. At a charge of +1, it has 6 O at 2.04 to 2.23 Å, where Bi had 6 O at 2.18 to 2.52 Å, and lies 0.4 Å off the site.", "The remaining notes are on the crystal's structure and ground state.", "The crystal's relaxation began in space group Pna2_1 with 52 atoms in the primitive cell, and ended within 0.03 Å of the higher symmetry of space group Pbcn.", "Without spin–orbit coupling, a wide gap in r²SCAN of an oxide of Bi is typically within about 10% of the measured edge of absorption."]}, "run_times": {"this_property": ["Our DFT code, r²SCAN single point (52 atoms, 18 k-points): 45 s on 4 vCPUs (AMD EPYC).", "Our DFT code, r²SCAN single point (52 atoms, 50 k-points): 35 s on 16 vCPUs (AMD EPYC).", "Our DFT code, HSE06 single point with band energies (52 atoms, 18 k-points, bands at 4 k-points): 6.8 min on 32 vCPUs (AMD EPYC).", "Our DFT code, r²SCAN single point with band energies (52 atoms, 30 k-points, bands at 4 k-points): 36 s on 16 vCPUs (AMD EPYC).", "Our DFT code, r²SCAN DFPT Γ-point phonons, permittivity and Born charges with their ground state (52 atoms, 24 k-points, further k-points of its own for the field's response): 12 min on 16 vCPUs (AMD EPYC).", "pydefect, finite-size charge corrections, 10 runs: 3 to 5 s each on 4 vCPUs, summing to 38 s.", "Its runs, timed or not, include those on the perfect crystal, and the semilocal search for the defect's structures."]}}